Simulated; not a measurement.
{"formula": "Li4CoHfO6", "space_group": "C2", "property": "relaxed structure and formation energy", "method": {"name": "r²SCAN+U (U = 2.3 eV on Co)", "program": "dft", "known_error": "On oxides and halides with a U in our tests, it missed measured formation enthalpies by 0.03 eV per atom and volumes by 1% on average. Its competing phases and elements may have used any of our builds. Put on one zero, their energies agreed within 0.13 meV per atom in nine of ten, but about one magnetic run in fifty ended in another state."}, "notes": ["A learned potential took the relaxation's first steps, and DFT finished it. No distortion of lower symmetry was looked for, except any that an order of spins or orbitals brings, so the crystal may be unstable against one.", "The values with spin–orbit coupling rest on a further run, with no atom moved and the spins started along c. All the others leave it out.", "The hull is built from a list of measured and predicted phases of these elements, in the same method. Most of those were relaxed by a learned potential and then loosely by DFT, which in a few left the potential's cell as it was.", "The energies of the metals with a U, and of O₂, F₂ and Cl₂, each have a shift that is fitted to measured formation enthalpies.", "A label such as Li1 counts that element's sites, in the structure's order.", "The formation energy is relative to bcc Li, Co's fitted energy, hcp Hf and O₂'s fitted energy.", "Our list of phases has no other structure of this formula, so none was compared.", "Its gap is called direct or indirect in the zone of the magnetic cell, which is twice as large as the crystal's primitive cell and folds its bands.", "In our tests on oxides, the gap in r²SCAN with a U missed measured ones by 0.5 eV on average, and was about as often too wide as too narrow.", "r²SCAN+U can choose the wrong magnetic order, or give one to a crystal that really has none."], "caution": "Some of these results are doubtful; see the notes after them.", "structure": {"cell": {"a": 5.087, "b": 8.913, "c": 5.058, "beta": 108.3}, "sites": [["Li", "2a", 0, 0, 0], ["Li", "2a", 0, 0.3217, 0], ["Li", "2a", 0, 0.7044, 0], ["Li", "2b", 0, 0.1734, 0.5], ["Co", "2b", 0, 0.8397, 0.5], ["Hf", "2b", 0, 0.5081, 0.5], ["O", "4c", 0.2208, 0.6844, 0.7324], ["O", "4c", 0.235, 0.8438, 0.2736], ["O", "4c", 0.2291, 0.9882, 0.7297]], "relaxed_in": "r²SCAN+U (U = 2.3 eV on Co)", "before_relaxation": {"source": "a calculated one from the Open Quantum Materials Database", "space_group": "C2", "cell": {"a": 5.132, "b": 8.903, "c": 5.096, "beta": 109.28}, "sites": [["Li", "2a", 0, 0, 0], ["Li", "2a", 0, 0.314, 0], ["Li", "2a", 0, 0.6829, 0], ["Li", "2b", 0, 0.1654, 0.5], ["Co", "2b", 0, 0.8356, 0.5], ["Hf", "2b", 0, 0.4998, 0.5], ["O", "4c", 0.2321, 0.6681, 0.7405], ["O", "4c", 0.2384, 0.8341, 0.2688], ["O", "4c", 0.242, 0.9848, 0.7377]]}}, "values": {"formation_energy_eV_per_atom": -2.339, "energy_above_hull_meV_per_atom": 42, "band_gap_eV": 1.93, "gap_is_direct": false, "least_direct_gap_eV": 2.03, "density_g_per_cm3": 5.51, "volume_Å3_per_atom": 9.07, "magnetic_order": "antiferromagnetic", "kind_of_order_is_decided_in_this_method": true, "net_moment_μB_per_formula_unit": 0.0, "formation_energy_with_spin_orbit_eV_per_atom": -2.339, "band_gap_with_spin_orbit_eV": 1.91, "dimensions_of_bonding": 3, "is_polar": true, "nearest_neighbours_Å": {"Co–O": 1.9, "Li–O": 1.96, "Hf–O": 2.07}, "neighbours": {"Li1 and Li3": "6 O (4 at 1.96 to 2.06 and 2 at 2.31 to 2.51 Å) [LiO₆ octahedron, uneven bonds, angles 80 to 101°]", "Li2": "6 O (2 at 2.03, 2 at 2.19 and 2 at 2.22 Å) [LiO₆ octahedron, angles 80 to 106°]", "Li4": "6 O (4 at 2.11 and 2 at 2.14 Å) [LiO₆ octahedron, angles 79 to 97°]", "Co": "6 O (4 at 1.90 and 2 at 1.93 Å) [CoO₆ octahedron]", "Hf": "6 O at 2.07 Å [HfO₆ octahedron, angles 79 to 95°]", "O1 and O2": "1 Co at 1.90 to 1.93 Å, 4 Li at 1.96 to 2.31 Å and 1 Hf at 2.07 Å", "O3": "1 Co at 1.90 Å, 4 Li (3 at 2.06 to 2.19 and 1 at 2.51 Å) and 1 Hf at 2.07 Å"}, "shortest_distances_of_other_pairs_Å": {"Li–Li": 2.63, "Li–Co": 2.8, "Li–Hf": 2.94, "Co–Hf": 2.95}, "lowest_mixture_of_other_formulas": [{"formula": "Li2CoO3", "space_group": "C2/m", "share_of_atoms": 0.5, "formation_energy_eV_per_atom": -1.682, "structure_is_from": "the Materials Project"}, {"formula": "Li2HfO3", "space_group": "C2/c", "share_of_atoms": 0.5, "formation_energy_eV_per_atom": -3.081, "structure_is_from": "the Materials Project"}], "energy_above_that_mixture_meV_per_atom": 42}, "notes_on_the_results": {"notes": ["The lowest orders that were compared lie within 1 meV per magnetic atom of each other, so in this method the crystal would order only below about 10 K, if at all, unless other pairs of spins couple more strongly.", "Through their 6 O, Li1 to Li3 each share edges with 8 Li, 2 Co and 2 Hf, and corners with 2 Li (Li–O–Li 171 to 172°), 2 Co and 2 Hf. Through its 6 O, Li4 shares edges with 6 Li, 3 Co and 3 Hf, and corners with 6 Li (Li–O–Li 171 to 172°). Through its 6 O, Co shares edges with 9 Li and 3 Hf, and corners with 6 Li. Through its 6 O, Hf shares edges with 9 Li and 3 Co, and corners with 6 Li.", "Occupations of the d shells' natural orbitals, out of 1 for each spin, with U = 2.3 eV on Co: Co, majority 1.00 × 3, 0.56, 0.55 and minority 1.00 × 2, 0.41, 0.40, 0.17.", "The electrons with a U may settle in several states, and this is the lowest that a search found in this cell."]}, "run_times": {"relaxation_and_ground_state": ["The learned potential PET-OMat, first guess at the structure, which DFT may not use (12 atoms): 14 s on 4 vCPUs (AMD EPYC).", "r²SCAN+U single point, 13 runs: from 11 s (12 atoms, 60 k-points, light settings) to 31 s (12 atoms, 160 k-points, spin-polarised, light settings) on 4 vCPUs (Intel Xeon), summing to 5.2 min.", "r²SCAN+U single point, 12 runs (spin-polarised): from 9 s (24 atoms, 32 k-points, light settings) to 54 s (24 atoms, 210 k-points) on 16 vCPUs, summing to 5.2 min.", "r²SCAN+U relaxation, 3 runs (12 atoms, spin-polarised): from 10 s (100 k-points, 6 steps) to 32 s (160 k-points, 8 steps) on 16 vCPUs, summing to 71 s.", "r²SCAN+U search for the lowest filling of the orbitals, 2 runs (spin-polarised, light settings): 33 s (24 atoms, 12 k-points) and 88 s (12 atoms, 3×3×3 k-mesh) on 4 vCPUs (Intel Xeon).", "r²SCAN+U single point with band energies, 4 runs (24 atoms, spin-polarised): from 7 s (32 k-points, bands at 12 k-points) to 82 s (210 k-points, bands at 134 k-points) on 16 vCPUs, summing to 3.4 min.", "r²SCAN+U+SOC single point with band energies (24 atoms, 32 k-points, bands at 12 k-points): 44 s on 16 vCPUs (Intel Xeon).", "Together these used 3.3 vCPU-hours."]}}